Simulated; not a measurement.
{"material": "amorphous SiO₂/largely crystalline HfO₂ with an oxide layer of 50% La and 50% Lu", "family": "dipole layers between amorphous silica and largely crystalline hafnia", "design": {"dopant": "La", "codopant": "Lu", "share": 50}, "added_cations_1e14_per_cm2": {"La": 3.63, "Lu": 3.63}, "method": "Learned potentials made this structure. NEP89 quenched the two films, and PET-MAD relaxed them, and then, with every mass set to 25 u, melted the middle of the stack at 5000 K, held it at 3200 K for 4.5 ps, cooled it to 1400 K in 9 ps and then to 100 K, and relaxed it. r²SCAN at 500 eV (PAW, Γ point, dipole correction) then relaxed it for up to 12 steps, towards 0.12 eV/Å. Atoms tagged 0 stayed where the potentials put them, and those tagged 2 moved as one body. The undoped stacks' and crystalline oxides' values were calculated beforehand in the DFT code, with the same PAW files. A threshold shift is the vacuum step of a blank, which is the same stack with a layer of HfO₂, less this stack's.", "check_against_measurements": "This method missed its check: for six elements, differences between mean shifts were 0.32 V off, where 0.25 was allowed and predicting no change gives 0.44. That supports a large change's direction, and not its size. The other quantities are unchecked. No measured shift was compared for Lu.", "limits": "There is no silicon channel, gate metal or fixed charge, and the layer was put at the interface by hand. The potentials have no explicit long-range electrostatics. PET-MAD's energies favour large dipoles more than r²SCAN's do, so it probably exaggerates differences between layers. The slab's free faces can set its gap. The melt's height is fixed by an assumed volume for each oxide, which the added thickness mostly repeats.", "note": "This is one small glass. Its step scatters from glass to glass by 0.6 to 1.2 V, depending on the layer, so only the mean of many is a prediction. A state's shares are as the DFT code divides it among the atoms, and another division would give other shares.", "zero_of_the_shifts": "The blank only adds HfO₂ to HfO₂, which should shift nothing, yet its vacuum step lies 0.26 ± 0.05 V from that of the stack with no layer, for an unknown cause. So the zero of these shifts is unsure by about that much, and those from the blank were mostly more negative than the measured ones.", "threshold_shift_of_all_cells_V": {"mean": -0.413, "standard_error": 0.068, "cells": 128, "mean_from_the_stack_with_no_layer": -0.148}, "r2SCAN": {"vacuum_step_hafnia_less_silica_eV": -0.033, "slab_gap_eV": 3.918, "highest_filled_state_shares": {"Si": 0.0, "O": 0.95, "Hf": 0.04, "Lu": 0.0, "La": 0.0}, "lowest_empty_state_shares": {"Si": 0.19, "O": 0.65, "Hf": 0.02, "Lu": 0.05, "La": 0.08}, "threshold_shift_V": -1.808, "largest_force_left_eV_per_angstrom": 0.766, "dopants": {"La": {"effective_coordination_number": 5.22, "oxygen_bond_angstrom": 2.419, "share_of_its_oxygens_on_Si": 0.38, "share_of_its_oxygens_on_Hf": 0.58}, "Lu": {"effective_coordination_number": 5.18, "oxygen_bond_angstrom": 2.206, "share_of_its_oxygens_on_Si": 0.81, "share_of_its_oxygens_on_Hf": 0.12}}, "Si_O_Si_bridges": 39, "oxygens_on_one_Si": 18, "O_O_bonds": 0}, "structure_from_the_learned_potentials": {"cell_angstrom": [10.5, 10.5, 29.0], "elements": "Si O O O O Si Si O O O Si O Si O O Si Si O Si Si O O O O O O O Si O O Si O O O O O O O Si O Si Si O O Si O Si O O O O Si O O O O Si O O O Si O O Si O O Si O O Si Si Si O O O O Hf O O Hf Hf O O O O O Hf O O O O O Hf O O O Hf O O O O O O Hf O O Hf Hf Hf O O O O O Hf O O Hf Hf Hf O O Hf O O Hf O O O O Hf Hf O O Hf O Hf O Hf Hf O Hf Hf O Lu O Lu O O O La Lu O O O La O Lu La O La O O O", "tags": "11111010010010001101010101001101001111001001101010010010000111100101101111211121121112111212112221221111212212122111111222222121212211222212222211111111111111111111", "positions_angstrom": [[6.301, 4.719, 10.836], [1.405, 4.54, 14.335], [4.16, 7.456, 11.75], [0.828, 0.311, 12.316], [6.932, 3.957, 9.558], [1.683, 9.349, 5.747], [9.548, 6.043, 9.326], [3.358, 4.165, 8.343], [4.925, 0.256, 5.505], [9.682, 3.578, 13.008], [9.61, 0.079, 5.932], [5.833, 0.377, 7.972], [3.936, 2.689, 11.349], [0.012, 7.313, 8.624], [5.95, 8.423, 5.175], [5.747, 9.278, 8.242], [8.398, 3.23, 9.484], [2.659, 3.146, 12.215], [7.364, 8.308, 6.02], [5.772, 2.381, 13.757], [2.105, 6.207, 7.591], [4.22, 3.664, 16.437], [8.967, 1.576, 5.754], [6.638, 5.009, 16.17], [4.511, 8.769, 7.296], [5.446, 8.687, 9.735], [7.072, 8.589, 7.603], [4.584, 9.181, 5.702], [1.14, 8.53, 11.132], [3.234, 10.279, 11.253], [1.116, 0.447, 8.052], [4.958, 1.837, 12.401], [8.209, 4.13, 6.444], [3.106, 8.949, 5.024], [2.841, 9.257, 13.959], [1.126, 6.652, 12.729], [8.557, 2.43, 10.898], [5.687, 1.51, 15.11], [8.014, 2.541, 6.676], [8.266, 6.064, 8.344], [7.891, 8.688, 14.02], [0.682, 6.831, 7.219], [0.907, 7.991, 6.141], [9.465, 5.776, 15.772], [5.137, 4.719, 15.617], [1.533, 2.036, 8.037], [2.439, 10.342, 15.138], [8.243, 2.182, 8.248], [1.719, 5.782, 10.245], [2.145, 10.183, 7.059], [6.48, 2.259, 6.268], [1.665, 10.143, 11.073], [10.131, 0.107, 7.489], [10.202, 5.732, 6.563], [4.813, 4.127, 11.191], [7.892, 6.78, 5.85], [8.597, 5.654, 6.794], [3.987, 2.076, 7.077], [8.492, 9.428, 5.612], [9.802, 6.513, 10.862], [0.883, 6.935, 11.149], [3.972, 6.427, 9.297], [9.627, 4.359, 9.404], [5.31, 1.259, 6.709], [0.48, 10.253, 5.053], [3.605, 2.166, 9.824], [3.064, 2.584, 8.275], [1.16, 0.054, 9.596], [6.21, 6.3, 10.601], [2.675, 5.5, 8.91], [4.902, 7.238, 10.326], [8.297, 3.152, 12.341], [0.12, 5.318, 20.233], [0.084, 0.02, 20.296], [1.937, 9.189, 22.162], [9.071, 7.637, 13.462], [7.172, 9.197, 18.645], [7.386, 2.301, 13.402], [8.935, 9.189, 22.161], [5.394, 1.224, 19.88], [1.847, 6.476, 19.751], [3.687, 8.863, 23.975], [0.882, 9.962, 15.413], [2.092, 5.0, 18.286], [3.735, 7.601, 19.428], [1.932, 1.217, 21.961], [4.36, 1.499, 16.733], [7.178, 7.833, 20.151], [3.634, 5.284, 20.355], [5.436, 3.938, 22.161], [7.262, 2.52, 20.143], [8.937, 3.941, 22.164], [5.455, 6.636, 19.856], [3.764, 0.052, 20.319], [3.686, 1.17, 23.915], [0.185, 6.422, 23.925], [3.688, 10.302, 22.444], [3.582, 10.109, 16.296], [7.186, 6.421, 23.92], [1.937, 3.941, 22.159], [8.589, 5.302, 18.25], [8.929, 10.437, 18.182], [1.787, 10.226, 18.404], [7.101, 3.885, 18.726], [0.189, 3.611, 23.974], [7.56, 8.196, 15.553], [5.436, 7.717, 23.551], [0.185, 10.304, 22.445], [7.91, 6.571, 16.674], [7.185, 3.611, 23.976], [2.711, 1.431, 14.881], [0.185, 8.865, 23.974], [8.934, 1.217, 21.964], [5.401, 5.098, 18.534], [3.733, 3.904, 18.701], [7.155, 10.49, 20.251], [1.465, 7.587, 18.001], [9.033, 1.425, 19.721], [8.958, 6.581, 19.898], [8.935, 7.717, 23.551], [8.937, 6.468, 21.967], [3.687, 6.421, 23.923], [5.435, 2.466, 23.55], [5.434, 1.216, 21.964], [0.186, 1.171, 23.917], [2.041, 1.189, 19.72], [7.184, 8.862, 23.975], [3.716, 2.561, 20.171], [5.434, 6.464, 21.967], [7.219, 5.255, 20.339], [8.936, 2.466, 23.55], [1.935, 7.718, 23.554], [5.488, 2.537, 18.231], [8.844, 7.88, 18.125], [0.186, 5.056, 22.452], [5.437, 9.188, 22.158], [3.687, 5.055, 22.449], [7.187, 1.17, 23.921], [0.206, 9.122, 18.647], [7.187, 5.053, 22.449], [1.935, 6.468, 21.97], [1.936, 2.466, 23.546], [7.187, 10.304, 22.447], [3.686, 3.612, 23.974], [0.265, 9.124, 13.548], [4.273, 6.053, 15.275], [4.504, 9.362, 12.636], [5.644, 0.043, 18.044], [8.859, 10.038, 14.135], [6.056, 7.605, 17.89], [3.679, 7.97, 17.202], [10.032, 5.575, 13.802], [5.265, 3.92, 14.099], [7.374, 4.484, 12.046], [0.286, 2.394, 19.358], [3.183, 5.403, 13.226], [6.518, 8.99, 13.237], [1.118, 2.5, 13.818], [0.108, 3.929, 17.478], [0.138, 7.828, 20.15], [8.633, 1.087, 15.93], [8.526, 2.615, 17.887], [2.798, 2.114, 17.893], [10.307, 2.389, 15.589]]}, "structure_after_r2SCAN": {"cell_angstrom": [10.5, 10.5, 29.0], "elements": "Si O O O O Si Si O O O Si O Si O O Si Si O Si Si O O O O O O O Si O O Si O O O O O O O Si O Si Si O O Si O Si O O O O Si O O O O Si O O O Si O O Si O O Si O O Si Si Si O O O O Hf O O Hf Hf O O O O O Hf O O O O O Hf O O O Hf O O O O O O Hf O O Hf Hf Hf O O O O O Hf O O Hf Hf Hf O O Hf O O Hf O O O O Hf Hf O O Hf O Hf O Hf Hf O Hf Hf O Lu O Lu O O O La Lu O O O La O Lu La O La O O O", "tags": "11111010010010001101010101001101001111001001101010010010000111100101101111211121121112111212112221221111212212122111111222222121212211222212222211111111111111111111", "positions_angstrom": [[6.312, 4.637, 10.843], [1.438, 4.276, 14.148], [4.145, 7.402, 11.728], [0.787, 0.146, 12.278], [6.966, 3.956, 9.535], [1.683, 9.349, 5.747], [9.553, 6.016, 9.304], [3.358, 4.165, 8.343], [4.925, 0.256, 5.505], [9.668, 3.308, 12.956], [9.61, 0.079, 5.932], [5.833, 0.377, 7.972], [3.989, 2.535, 11.239], [0.012, 7.313, 8.624], [5.95, 8.423, 5.175], [5.747, 9.278, 8.242], [8.42, 3.216, 9.468], [2.714, 2.916, 12.125], [7.364, 8.308, 6.02], [5.767, 1.97, 13.522], [2.105, 6.207, 7.591], [4.199, 3.142, 16.263], [8.967, 1.576, 5.754], [6.623, 4.425, 15.936], [4.511, 8.769, 7.296], [5.487, 8.631, 9.72], [7.072, 8.589, 7.603], [4.584, 9.181, 5.702], [1.097, 8.421, 11.05], [3.221, 10.116, 11.18], [1.116, 0.447, 8.052], [5.041, 1.567, 12.085], [8.209, 4.13, 6.444], [3.106, 8.949, 5.024], [2.628, 8.928, 13.687], [1.083, 6.599, 12.725], [8.567, 2.334, 10.817], [5.479, 0.892, 14.669], [8.014, 2.541, 6.676], [8.266, 6.064, 8.344], [7.838, 8.226, 14.026], [0.682, 6.831, 7.219], [0.907, 7.991, 6.141], [9.488, 5.258, 15.71], [5.099, 4.224, 15.434], [1.533, 2.036, 8.037], [2.323, 9.905, 14.956], [8.243, 2.182, 8.248], [1.717, 5.696, 10.241], [2.145, 10.183, 7.059], [6.48, 2.259, 6.268], [1.652, 10.028, 11.03], [10.131, 0.107, 7.489], [10.202, 5.732, 6.563], [4.825, 4.007, 11.133], [7.892, 6.78, 5.85], [8.597, 5.654, 6.794], [3.987, 2.076, 7.077], [8.492, 9.428, 5.612], [9.799, 6.436, 10.84], [0.877, 6.822, 11.134], [3.973, 6.421, 9.286], [9.652, 4.333, 9.351], [5.31, 1.259, 6.709], [0.48, 10.253, 5.053], [3.639, 2.054, 9.728], [3.064, 2.584, 8.275], [1.116, 0.026, 9.587], [6.199, 6.222, 10.638], [2.675, 5.5, 8.91], [4.92, 7.194, 10.334], [8.266, 2.948, 12.293], [0.118, 4.417, 20.024], [0.138, -0.857, 20.167], [1.958, 8.243, 22.01], [9.009, 7.212, 13.416], [7.252, 8.35, 18.581], [7.381, 1.982, 13.244], [8.957, 8.243, 22.009], [5.413, 0.352, 19.704], [1.898, 5.618, 19.658], [3.709, 7.916, 23.823], [0.77, 9.502, 15.279], [2.109, 4.204, 18.168], [3.765, 6.731, 19.62], [1.954, 0.27, 21.809], [4.238, 1.047, 16.373], [7.243, 6.941, 20.07], [3.652, 4.345, 20.215], [5.458, 2.991, 22.009], [7.223, 1.622, 19.963], [8.958, 2.994, 22.012], [5.531, 5.751, 19.73], [3.769, -0.876, 20.081], [3.707, 0.224, 23.763], [0.207, 5.476, 23.773], [3.709, 9.355, 22.292], [3.546, 9.643, 16.0], [7.208, 5.474, 23.768], [1.959, 2.994, 22.007], [8.497, 4.53, 18.066], [8.992, 9.624, 18.106], [1.797, 9.428, 18.21], [7.107, 3.014, 18.564], [0.21, 2.665, 23.822], [7.611, 7.698, 15.576], [5.457, 6.77, 23.399], [0.207, 9.357, 22.293], [7.857, 5.914, 16.561], [7.206, 2.665, 23.824], [2.592, 0.995, 14.7], [0.207, 7.918, 23.822], [8.955, 0.271, 21.812], [5.442, 4.233, 18.392], [3.738, 3.117, 18.55], [7.217, 9.618, 20.151], [1.562, 6.827, 17.998], [9.065, 0.58, 19.634], [8.977, 5.699, 19.774], [8.957, 6.771, 23.399], [8.959, 5.522, 21.815], [3.709, 5.474, 23.771], [5.457, 1.519, 23.398], [5.455, 0.27, 21.812], [0.207, 0.224, 23.765], [2.051, 0.391, 19.563], [7.206, 7.916, 23.823], [3.751, 1.654, 19.96], [5.455, 5.518, 21.815], [7.254, 4.333, 20.198], [8.958, 1.519, 23.398], [1.957, 6.772, 23.402], [5.49, 1.668, 17.949], [8.927, 7.071, 18.049], [0.208, 4.109, 22.3], [5.459, 8.241, 22.006], [3.709, 4.108, 22.297], [7.208, 0.223, 23.769], [0.215, 8.25, 18.608], [7.208, 4.106, 22.297], [1.956, 5.522, 21.818], [1.958, 1.519, 23.394], [7.209, 9.357, 22.295], [3.708, 2.665, 23.822], [0.209, 8.73, 13.314], [4.287, 5.572, 15.123], [4.51, 9.285, 12.672], [5.652, -0.94, 18.049], [8.8, 9.586, 14.025], [6.08, 6.786, 17.857], [3.685, 7.991, 17.734], [10.081, 5.26, 13.765], [5.204, 3.453, 13.93], [7.366, 4.315, 12.056], [0.315, 1.536, 19.271], [3.196, 5.217, 13.146], [6.452, 8.517, 13.274], [1.121, 2.231, 13.645], [0.097, 3.307, 17.402], [0.154, 6.938, 20.088], [9.032, 0.349, 15.934], [8.611, 1.817, 17.801], [2.75, 1.405, 17.685], [10.434, 1.942, 15.463]]}, "run_times": ["melt and quench of 2 cells with the learned potential PET-MAD, 64 runs (164 atoms): 2,017 to 5,329 s each on 4 vCPUs (AMD EPYC, Intel Xeon).", "r²SCAN relaxation, 128 runs (164 atoms): 129 to 757 s each on 16 vCPUs (AMD EPYC, Intel Xeon).", "HSE06 single point, 4 runs (164 atoms): 446 to 732 s each on 16 vCPUs (AMD EPYC, Intel Xeon)."]}